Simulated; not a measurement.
{"formula": "Cu3GeCl2F6", "space_group": "C2/m", "property": "relaxed structure and formation energy", "method": {"name": "r²SCAN", "program": "dft", "known_error": "On oxides and halides in our tests, it missed measured formation enthalpies by 0.07 eV per atom and volumes by 1% on average. Its competing phases and elements may have used any of our builds. Put on one zero, their energies agreed within 0.13 meV per atom in nine of ten, but about one magnetic run in fifty ended in another state."}, "notes": ["A learned potential took the relaxation's first steps, and DFT finished it. No distortion of lower symmetry was looked for, except any that an order of spins or orbitals brings, so the crystal may be unstable against one.", "The hull is built from a list of measured and predicted phases of these elements, in the same method. Most of those were relaxed by a learned potential and then loosely by DFT, which in a few left the potential's cell as it was.", "In our tests the cohesive energies of 22 transition metals missed by 0.4 eV per atom on average, and a compound carries its elements' errors in proportion.", "The states at the Fermi level are averaged over about 0.1 eV.", "A label such as Cu1 counts that element's sites, in the structure's order.", "The formation energy is relative to fcc Cu, diamond Ge, Cl₂ molecules and F₂ molecules.", "Our list of phases has no other structure of this formula, so none was compared.", "r²SCAN binds monovalent Cu in halides too weakly against divalent Cu and the metal, by 0.3 to 0.5 eV for each Cu atom in our tests against measurement. So it makes the real CuCl, CuBr and CuI unstable, and halides with less Cu too stable.", "Without a U, r²SCAN can turn an insulating oxide or halide with moments into a metal.", "r²SCAN can give a metal moments that are too large, or that the real one lacks, and can choose the wrong order."], "caution": "Some of these results are doubtful; see the notes after them.", "values": {"formation_energy_eV_per_atom": -1.72, "energy_above_hull_meV_per_atom": 42, "cohesive_energy_eV_per_atom": 3.67, "band_gap_eV": 0.0, "states_at_fermi_level_per_eV_per_atom": 0.39, "unenhanced_sommerfeld_coefficient_mJ_per_K2_per_mol_of_atoms": 0.92, "density_g_per_cm3": 4.42, "volume_Å3_per_atom": 14.02, "magnetic_order": "ferromagnetic", "kind_of_order_is_decided_in_this_method": false, "net_moment_μB_per_formula_unit": 1.0, "dimensions_of_bonding": 3, "is_polar": false, "nearest_neighbours_Å": {"Ge–F": 1.81, "Cu–Cl": 2.22, "Cu–F": 2.25}, "neighbours": {"Cu1": "4 F at 2.26 Å and 2 Cl at 2.31 Å [CuF₄Cl₂ octahedron, angles 80 to 100°]", "Cu2": "2 Cl at 2.22 Å and 4 F (2 at 2.25 and 2 at 2.59 Å)", "Ge": "6 F at 1.81 Å [GeF₆ octahedron]", "Cl": "3 Cu (2 at 2.22 and 1 at 2.31 Å)", "F1": "1 Ge at 1.81 Å and 2 Cu at 2.25 Å", "F2": "1 Ge at 1.81 Å and 2 Cu at 2.26 and 2.59 Å"}, "shortest_distances_of_other_pairs_Å": {"Cu–Cu": 3.02, "Cu–Ge": 3.36}, "lowest_mixture_of_other_formulas": [{"formula": "CuGeF6", "space_group": "P-1", "share_of_atoms": 0.667, "formation_energy_eV_per_atom": -2.34, "structure_is_by_analogy": true}, {"formula": "Cu3Cl4", "space_group": "I-42m", "share_of_atoms": 0.292, "formation_energy_eV_per_atom": -0.693, "structure_is_from": "OQMD"}, {"formula": "Cu", "share_of_atoms": 0.042}], "energy_above_that_mixture_meV_per_atom": 42}, "structure": {"cell": {"a": 11.998, "b": 6.048, "c": 4.642, "beta": 92.53}, "sites": [["Cu", "2a", 0, 0, 0], ["Cu", "4f", 0.25, 0.25, 0.5], ["Ge", "2d", 0, 0.5, 0.5], ["Cl", "4i", 0.1808, 0, 0.1901], ["F", "4i", 0.3714, 0, 0.6911], ["F", "8j", 0.0586, 0.2857, 0.7322]], "relaxed_in": "r²SCAN", "before_relaxation": {"source": "a calculated one from the Alexandria database", "space_group": "C2/m", "cell": {"a": 12.078, "b": 6.203, "c": 4.794, "beta": 94.96}, "sites": [["Cu", "2a", 0, 0, 0], ["Cu", "4f", 0.25, 0.25, 0.5], ["Ge", "2d", 0, 0.5, 0.5], ["Cl", "4i", 0.1789, 0, 0.2004], ["F", "4i", 0.3714, 0, 0.6874], ["F", "8j", 0.0622, 0.288, 0.7299]]}}, "notes_on_the_results": {"notes": ["Through its 2 Cl and 4 F, Cu1 shares corners with 8 Cu (Cu–Cl/F–Cu 118 to 124°) and 4 Ge. Through its 2 Cl and 4 F, Cu2 shares edges with 2 Cu and 2 Ge, and corners with 4 Cu (Cu–Cl/F–Cu 118 to 124°). Through its 6 F, Ge shares edges with 4 Cu, and corners with 4 Cu.", "The magnetic order is undecided, since the lowest states are too close to rank with confidence.", "Its Fermi level lies about 0.4 eV below a gap of about 1.8 eV, with 1 hole between them for every 12 atoms."]}, "run_times": {"relaxation_and_ground_state": ["The learned potential PET-MAD, first guess at the structure, which DFT may not use (12 atoms): 10 s on 4 vCPUs (AMD EPYC).", "r²SCAN single point, 2 runs (12 atoms): 17 s (160 k-points, light settings) and 18 s (60 k-points, spin-polarised) on 4 vCPUs (Intel Xeon).", "r²SCAN single point, 16 runs (spin-polarised): from 9 s (12 atoms, 240 k-points, light settings) to 48 s (24 atoms, 288 k-points) on 16 vCPUs, summing to 6.6 min.", "r²SCAN relaxation (12 atoms, 216 k-points, spin-polarised, 7 steps): 36 s on 16 vCPUs (Intel Xeon).", "r²SCAN single point with band energies, 2 runs (12 atoms, 576 k-points, spin-polarised): 22 s (bands at 10 k-points) and 41 s (bands at 370 k-points) on 16 vCPUs (AMD EPYC).", "Together these used 2.2 vCPU-hours."]}}